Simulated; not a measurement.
{"formula": "AgS2Cl", "space_group": "C2/m", "property": "electric field gradients and quadrupole couplings", "method": {"name": "r²SCAN+rVV10", "program": "dft", "known_error": "In our tests on 74 crystals, 83 quadrupole couplings of various elements lay typically 10% from the measured ones, and within 25% four times in five, though small ones can be far off."}, "notes": ["The gradients are for atoms at rest. Vzz is the tensor's principal value of largest size. A coupling is the size of eQVzz/h, for the isotope's tabulated quadrupole moment Q (Stone, IAEA, INDC(NDS)-0833, 2021). A site's number counts its element's sites in the structure's order.", "The remaining notes are on the crystal's structure and ground state.", "r²SCAN+rVV10 puts Cu's and Ag's filled d levels too high, so such a compound's gap is typically 0.6 to 1.1 eV too narrow, and can close."], "values": {"sites": {"Ag1": {"Vzz_1e21_V_per_m2": 7.79, "asymmetry": 0.04}, "Ag2": {"Vzz_1e21_V_per_m2": -12.1, "asymmetry": 0.08}, "S1": {"Vzz_1e21_V_per_m2": 8.72, "asymmetry": 0.32, "isotope": "33S", "quadrupole_coupling_size_MHz": 14.6, "highest_NQR_line_MHz": 7.44}, "S2": {"Vzz_1e21_V_per_m2": 9.59, "asymmetry": 0.16, "isotope": "33S", "quadrupole_coupling_size_MHz": 16.1, "highest_NQR_line_MHz": 8.08}, "Cl": {"Vzz_1e21_V_per_m2": 8.26, "asymmetry": 0.47, "Vzz_axis": "at 13° to its shortest bond (to Ag)", "isotope": "35Cl", "quadrupole_coupling_size_MHz": 16.3, "highest_NQR_line_MHz": 8.45}}}, "structure": {"cell": {"a": 13.352, "b": 3.919, "c": 7.434, "beta": 113.02}, "sites": [["Ag", "2a", 0, 0, 0], ["Ag", "2d", 0, 0.5, 0.5], ["S", "4i", 0.1568, 0, 0.5321], ["S", "4i", 0.1881, 0, 0.3025], ["Cl", "4i", 0.411, 0, 0.1398]], "relaxed_in": "r²SCAN+rVV10", "starting_structure": "a calculated one from the Alexandria database"}, "ground_state": {"method": "r²SCAN+rVV10", "program": "dft", "energy_above_hull_meV_per_atom": 37, "magnetic_order": "none"}, "notes_on_the_results": {"notes": ["By Löwdin's projections, Cl's p orbital along the axis of Vzz holds 1.78 electrons, and the two across it 1.91 each on average. These counts move charge from anions to cations, so they compare only between sites with like neighbours, and to about 0.03 electron. In our tests an imbalance of under 0.2 electron followed the gradient poorly.", "The remaining notes are on the crystal's structure and ground state.", "The crystal's relaxation began in space group P-1 with 8 atoms in the primitive cell, and ended within 0.03 Å of the higher symmetry of space group C2/m."]}, "run_times": {"this_property": ["r²SCAN+rVV10 single point with electric field gradients (8 atoms, 240 k-points): 11 s on 16 vCPUs (Intel Xeon).", "r²SCAN+rVV10 single point (8 atoms, 240 k-points): 6 s on 16 vCPUs (AMD EPYC).", "Together these used 4.5 vCPU-minutes."]}}